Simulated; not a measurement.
{"formula": "WCo5Ga4", "space_group": "P4/mmm", "property": "electron–phonon coupling and superconductivity", "method": {"name": "An attempt at harmonic phonons and their coupling to the electrons by linear response in r²SCAN, without spin–orbit coupling, and then at the isotropic Eliashberg equations, with an assumed μ* of 0.13, the conventional value (arXiv:cond-mat/9604124), which we take at the phonons' root mean square energy", "program": "dft", "known_error": "In our tests on 39 superconductors it gave 0.3 to 5.5 times the measured transition temperature, and typically 1.3 times, on 20 its λ was typically 1.5 times the value inferred from experiment, and a few metals that hardly superconduct, or don't, got transitions of up to 12 K."}, "notes": ["Spin–orbit coupling is left out, which may matter with W.", "The remaining notes are on the crystal's structure and ground state.", "r²SCAN puts the magnetic metals Cr, Fe and Co too low in energy beside many of their compounds, so one that has been made can seem unstable, most of all where that element is among its competing phases.", "r²SCAN can give a metal moments that are too large, or that the real one lacks, and can choose the wrong order."], "caution": "Some of these results are doubtful; see the notes after them.", "structure": {"cell": {"a": 2.806, "c": 15.276}, "sites": [["W", "1a", 0, 0, 0], ["Co", "1d", 0.5, 0.5, 0.5], ["Co", "2h", 0.5, 0.5, 0.1116], ["Co", "2h", 0.5, 0.5, 0.3077], ["Ga", "2g", 0, 0, 0.2109], ["Ga", "2g", 0, 0, 0.4037]], "relaxed_in": "r²SCAN", "starting_structure": "a calculated one from the Alexandria database"}, "values": {"electron_phonon_coupling_lambda": null, "superconducting_temperature_K": null}, "ground_state": {"method": "r²SCAN", "program": "dft", "energy_above_hull_meV_per_atom": 24, "magnetic_order": "ferrimagnetic"}, "notes_on_the_results": {"notes": ["No value is given. The ground state has moments, which a run in PBEsol didn't keep, and this calculation is of the crystal without them.", "The run for the linear response has 2.5 times as many states at the Fermi level as the ground state's, so its coupling could be that of another state. Relaxed again, its volume is 2.5% smaller. The run's numbers follow all the same. They may be far off.", "The DFT code relaxed the crystal again in r²SCAN, where its volume is 2.5% smaller. Linear response gave its harmonic phonons and their coupling to the electrons, on a mesh that stands for a supercell 11 Å wide. The electrons' smearing of 0.4 eV, with which the phonons were calculated, can hide a weak charge-density wave. For the sums over the Fermi surface, the phonons and their coupling were interpolated onto a much denser mesh.", "Coupling: λ = 0.30, with 0.68 states per eV per atom at r²SCAN's Fermi level. The density of states is averaged over much less than 0.1 eV, and a mean over that range differs from it. The phonons that couple have a logarithmic mean of 17.2 meV and a root mean square of 21.2 meV, so λ⟨ω²⟩ = 135 meV². That product goes inversely as the mass of the atoms that move, so it weighs light atoms most, and compares the strength of scattering only between crystals of like masses. The highest phonon is 37.8 meV.", "Phonons under 20.2 meV give half of λ. By wavevector, the 34% of the zone that couples most strongly gives half. The three lowest of the 30 branches give 29%. By the atoms that move, W gives 0.06, Co gives 0.14 and Ga gives 0.10.", "Transition: the isotropic Eliashberg equations give none down to 0.1 K with an assumed repulsion of μ* = 0.13, or even 0.10. The anisotropic equations, which let the gap vary over the Fermi surface as it can in a clean crystal, and follow the density of states away from the Fermi level, give 0.47 K.", "The coupling makes the electrons 1 + λ = 1.30 times as heavy, and with that their heat capacity over the temperature is γ = 20.69 mJ/(mol K²) per formula unit. The bands alone give a plasma energy of E = 3.9 eV and a Fermi speed of v = 0.32 × 10⁶ m/s, in the mean over directions. With no isotropic transition, no gap, penetration depth or coherence length is given.", "With an eighth of the points on the mesh for the Fermi surface, λ comes out within 1%. The density of states on the mesh for the Fermi surface is 6% below the converged one, so λ is probably about as much too low. The figure that is given for the states at the Fermi level is the converged one, and not the mesh's. The phonons' own mesh wasn't refined. At q = (0, 0, 0.5), q = (0.5, 0, 0.5) and q = (0.5, 0.5, 0.5) in the reciprocal axes of the cell that is given, where a distortion would double the primitive cell, the phonons are merely interpolated, so an instability there could be missed."]}, "run_times": {"this_property": ["r²SCAN single point, 2 runs (10 atoms): 6 s (64 k-points) and 30 s (784 k-points) on 4 vCPUs.", "r²SCAN relaxation (10 atoms, 507 k-points, 7 steps): 8 s on 16 vCPUs (AMD EPYC).", "r²SCAN DFPT electron–phonon coupling with its ground state, Boltzmann resistivity and Eliashberg equations (10 atoms, 432 k-points, 16-point q-mesh, 8,192-point fine k- and q-mesh): 29 min on 60 vCPUs (Intel Xeon).", "Together these used 29 vCPU-hours."]}}